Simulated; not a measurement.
{"formula": "Cu2CdGeSe3S", "space_group": "Cm", "property": "point defect", "of": {"defect": "S vacancy"}, "method": {"name": "HSE06 supercell at one k-point, with the atoms held where r²SCAN left them after a search in PBEsol, and corrected for its size", "program": "VASP 6.6.1, with our DFT code for the band gap and the permittivities, and pydefect 0.10.1 for the correction", "known_error": "Seven anion vacancies' levels were 0.5 eV from measured ones on average."}, "notes": ["VASP then ran HSE06 on one of the defect's structures and on the perfect cell, with the atoms held. Those are the states that were stable in r²SCAN or might become so, and the hybrid hasn't tested any other charge. The valence-band top is the perfect cell's highest level, moved by r²SCAN's step from its k-point to the true top, and the gap of 1.0 eV is HSE06's by our DFT code.", "The remaining notes are on the crystal's structure and ground state.", "r²SCAN puts Cu's and Ag's filled d levels too high, so such a compound's gap is typically 0.6 to 1.1 eV too narrow, and can close."], "caution": "Some of these results are doubtful; see the notes after them.", "values": {"host_band_gap_eV": 1.02, "stable_charges": [0], "further_charges_may_be_stable": true, "transition_levels": []}, "structure": {"cell": {"a": 8.054, "b": 8.074, "c": 6.76, "beta": 126.05}, "sites": [["Cu", "4b", 0, 0.2356, 0], ["Cd", "2a", 0.4869, 0, 0.4781], ["Ge", "2a", 0.9993, 0, 0.4831], ["Se", "2a", 0.6307, 0, 0.2102], ["Se", "4b", 0.1311, 0.2315, 0.757], ["S", "2a", 0.0929, 0, 0.2239]], "relaxed_in": "r²SCAN", "starting_structure": "a calculated one from the Open Quantum Materials Database"}, "ground_state": {"method": "r²SCAN", "program": "our DFT code", "energy_above_hull_meV_per_atom": 9, "magnetic_order": "none"}, "notes_on_the_results": {"notes": ["Charges from +2 to 0 were calculated, in a supercell of 48 atoms whose images lie 10.5 Å apart. There, at one mean-value k-point, away from Γ, VASP relaxed six defect structures with PBEsol, and then, with r²SCAN, the best at each charge that the defect held. A relaxation stops, often at its first step in the second functional, once it is predicted to gain under 4 meV more in the first or 8 meV in the second, and that gain is counted. One that runs out of steps may have up to 50 meV left. The size correction (after Kumagai and Oba) uses a static permittivity of 11.6 to 12.0 by axis, from our DFT code's perturbation theory with r²SCAN. That functional gives this crystal a direct gap of only 0.30 eV, so the permittivity is a rough one, from a coarse k-mesh that avoids the points of high symmetry.", "The defect is neutral at every Fermi level, with no level found in the gap. No positive state was found to be stable in the gap. No negative state was found to be stable in the gap.", "Counting from the valence-band top, the study from r²SCAN's energies, in the same gap, has no level in the gap.", "At a charge of 0, its 2 nearest Cu (at first 2.27 Å away) move about 0.7 Å outwards, its nearest Ge (at first 2.28 Å away) moves about 0.35 Å inwards, and its nearest Cd (at first 2.57 Å away) moves about 0.55 Å inwards.", "No run was made at a negative charge, since the search stops where PBEsol shows no level of the defect's own for more electrons, so such a state isn't ruled out."]}, "run_times": {"this_property": ["Our DFT code, r²SCAN single point (8 atoms, 60 k-points): 16 s on 4 vCPUs (Intel Xeon Platinum 8175M).", "Our DFT code, HSE06 single point with band energies (8 atoms, 80 k-points, bands at 1 k-point): 80 s on 16 vCPUs (AMD EPYC).", "Our DFT code, r²SCAN single point with band energies (8 atoms, 5×5×5 k-mesh, bands at 4 k-points): 15 s on 4 vCPUs (AMD EPYC).", "Our DFT code, r²SCAN DFPT permittivity and Born charges with their ground state (8 atoms, 48 k-points): 2.5 min on 16 vCPUs (AMD EPYC).", "Our DFT code, r²SCAN DFPT Γ-point phonons with their ground state (8 atoms, 48 k-points): 15 min on 16 vCPUs (AMD EPYC).", "pydefect, finite-size charge corrections, 3 runs: 2 s each on 4 vCPUs (AMD EPYC), summing to 6 s.", "Its runs, timed or not, include those on the perfect crystal, and the semilocal search for the defect's structures."]}}